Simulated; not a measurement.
{"film": "amorphous In–Zn oxide (In:Zn = 1:2)", "defect": "two H in an oxygen vacancy", "method": "Plane-wave PAW DFT in VASP 6.6.1, with the potentials In_d, Ga_d_GW, Zn, O and H, at 450 eV, in a periodic amorphous cell of about 72 metal atoms, made self-consistent at the one k-point (¼, ¼, ¼). Each run begins with a rough one in PBEsol, which in a charged cell gives a BRMIX warning, as it starts from neutral atoms. Every run is a single point at a structure that r²SCAN relaxed in our DFT code, in a cell that a learned potential had quenched. A defect's structure is a minimum from a search about one site. It needn't be the lowest there, nor its charge the stable one. The cell has one defect for about 100 O, and a uniform background cancels any charge. Its O are matched to the perfect film's by the least movement, which also names any vacant site, and a distance from the defect is from the nearest of that site and its H. r²SCAN and LAK are meta-GGAs, and HSE06 is a screened hybrid. A shift is a core electron's binding energy, as XPS sees it, less its element's mean in the perfect cell. An initial-state shift has no hole, and is that of the depth of r²SCAN's 1s level, for the metals too. A shift with the hole comes from the cost in total energy of taking an electron from one atom's O 1s, In 3d, Ga 2p or Zn 2p shell and out of the cell, while the valence electrons relax, without spin, and the atoms and the other core electrons are held. That cost less the 1s level's depth is set against its mean over eight O, or two atoms of that metal, drawn at random from the perfect cell, and the difference is added to the initial-state shift. A defect's cell is aligned with the perfect one on the levels of the half of the atoms that lie furthest from the defect. The atoms described are any hydroxyl's O, the nearest metal to any H on metal and, where electrons are trapped, the nearby metal or pair of metals whose spheres gain most s electrons in r²SCAN. Beside an H, those must also match the metals that hold the electrons in our DFT code. If that leaves no O or no metal, the most changed one is added, which is that within 4 Å whose 1s level the defect moves most, up or down. In, Ga and Zn count as bonded to O within 2.65, 2.35 and 2.5 Å, and to H within 2.45, 2.2 and 2.25, and H to O within 1.3.", "film's_making": "The film is modelled by 7 cubic, periodic and stoichiometric cells of 156 atoms, with no surface and no hydrogen of their own. A learned potential cooled each from a melt, at 10 K/ps from 1,900 to 700 K, at no pressure. 1 more of this film's cells was dropped for beginning to crystallise. r²SCAN relaxed the cells to zero pressure, though a cube keeps a shear stress of about 1 GPa, and aged them: it put a vacancy (neutral, and +2) or a proton at each O, or a hydride beside each metal atom, relaxed, undid that and relaxed again, and kept any form that was over 0.04 eV lower with no O–O or metal–metal bond. A wider search can still find lower ones. A sputtered or ALD film isn't made so, and its structure may differ.", "known_errors": "An initial-state shift can have the wrong sign beside a defect: in our first 450 or so defects, r²SCAN's hole added 0.4 to 1.0 eV at a hydroxyl, and took 0.3 to 1.0 eV from a metal with trapped electrons, 0.2 ± 0.1 from a hydride's metal and 0.1 ± 0.2 from an O beside a vacancy. Beside a charged defect that was alone, with no free carriers, the shifts would be roughly 0.2 eV higher for each positive charge and lower for each negative one, which can be 100% of them, and that isn't added. The few drawn atoms leave the zero of the shifts with a hole unsure by about 0.04 eV, or 8% of a shift of 0.5 eV. In five defects' cells, a cutoff of 600 eV or four k-points moved r²SCAN's shifts by at most 0.01 eV, or 2% of their mean size. Between gases, such shifts were within about 5% of those of PySCF with all electrons, though each metal had only two or three gases. No larger cell was tried, and no second code has repeated a film.", "lab_check": "Against hydroxyls' measured O 1s shifts in eight crystalline hydroxides and oxyhydroxides, r²SCAN's were 14% (0.16 eV) off on average, mostly too small, which passes our bar of 25%. LAK's and HSE06's were 12% off. In amorphous InGaZnO₄, ZnGa₂O₄ and ZnAl₂O₄, seven separations of O 1s from a metal's line, less the same in that metal's own oxide, were 92% (0.23 eV) off in r²SCAN, which misses that bar, though the sources themselves scatter by 0.1 to 0.3 eV. The shifts of metal–metal bonds in GaSe and InSe had the right sign and were 33% too small, but are too few for a test. No shift at a vacancy or a hydride was checked.", "series": "XPS shifts: pairs of H in oxygen vacancies in amorphous In–Zn oxide (In:Zn = 1:2)", "cell": {"name": "cell 4, site 146", "atoms_with_no_defect": "In24 Zn48 O84", "side_Å": 12.48, "film's_density_g/cm³": 6.17}, "charge": "0", "hydrogen_is": "two H on metals", "metals_about_the_vacant_site_in_the_perfect_film": "In2Zn", "atoms_within_4_Å_of_the_defect_or_described_below,_by_their_numbers_in_this_cell,_xyz_in_Å": "the vacant site: 0.17 -0.21 -0.35; H 155: 0.00 0.00 0.00; H 156: 1.56 -0.61 -2.29; Zn 51: 1.81 -1.38 -3.73; Zn 66: 1.15 1.15 0.42; In 17: 3.11 -0.46 -1.31; In 13: -1.44 0.52 -1.05; In 20: 0.44 -2.49 0.38; Zn 27: 1.69 1.74 -3.02; O 138: -1.26 -2.27 -0.82; O 127: 2.35 1.51 -1.08; O 142: 1.79 0.66 -4.63; O 77: -0.05 -1.83 -4.07; O 92: 2.47 -2.07 -0.16; O 128: 1.87 0.39 2.04; O 84: 2.43 -3.21 -3.03; O 153: -0.31 1.70 -2.55; O 136: -2.95 -0.33 0.40; O 145: 0.62 2.76 1.31; O 96: 4.80 -0.82 -2.57; O 82: -2.35 2.36 -0.49; O 115: 0.56 -2.29 2.44; O 101: 3.35 -1.69 -5.00; O 116: -2.28 -0.43 -2.74; Zn 41: -1.25 0.76 -4.03; Zn 25: 2.56 -3.99 -1.33; Zn 67: -1.12 3.46 0.58; In 8: -1.54 -2.56 -2.89; Zn 32: -2.86 -0.84 2.24; Zn 43: 4.60 -2.51 -3.72; O 151: 4.61 0.16 0.03; Zn 70: -3.26 -2.13 -0.42; Zn 42: 1.91 -1.05 3.28", "atoms": [{"line": "O 1s of atom 138", "is": "the most changed O within 4 Å", "neighbours_(and_how_many_O_each_metal_has)": "Zn at 2.05 Å (4 O), In at 2.09 Å (4 O), In at 2.11 Å (5 O)", "from_the_defect_Å": 2.55, "in_the_perfect_film": "Zn at 1.96 Å (4 O), In at 2.07 Å (5 O), In at 2.14 Å (5 O)", "moved_from_there_Å": 0.43, "initial-state_shift_in_r²SCAN_eV": 0.46, "of_which_the_change_from_the_perfect_film_eV": 0.61, "shift_with_the_hole_eV": {"r²SCAN": 0.36, "LAK": 0.39, "HSE06": 0.43}}, {"line": "Zn 2p of atom 66", "is": "the nearest metal to an H on metal", "neighbours": "O at 1.92, 1.93 and 1.95 Å; H at 1.68 Å; nearest metal In at 2.99 Å", "from_the_defect_Å": 1.68, "in_the_perfect_film": "O at 1.88, 1.94, 1.95 and 1.96 Å; nearest metal In at 2.87 Å", "moved_from_there_Å": 0.18, "initial-state_shift_in_r²SCAN_eV": 0.69, "of_which_the_change_from_the_perfect_film_eV": 1.13, "shift_with_the_hole_eV": {"r²SCAN": 0.36, "LAK": 0.31, "HSE06": 0.37}}, {"line": "Zn 2p of atom 51", "is": "the nearest metal to an H on metal", "neighbours": "O at 1.94, 2.02, 2.05 and 2.23 Å; H at 1.66 Å; nearest metal In at 2.90 Å", "from_the_defect_Å": 1.66, "in_the_perfect_film": "O at 1.88, 1.92, 1.97 and 2.07 Å; nearest metal In at 2.96 Å", "moved_from_there_Å": 0.16, "initial-state_shift_in_r²SCAN_eV": 0.29, "of_which_the_change_from_the_perfect_film_eV": 0.12, "shift_with_the_hole_eV": {"r²SCAN": 0.06, "LAK": 0.04, "HSE06": 0.04}}], "other_atoms_within_4_Å": {"columns": "the atom (and its neighbours), its distance from the defect in Å, its initial-state shift in r²SCAN, and the change in that from the perfect film, in eV", "rows": ["In 17 (4 O and 1 H, was 5 O) 1.84 0.13 0.12", "In 13 (4 O and 1 H, was 5 O) 1.86 0.70 0.77", "In 20 (4 O, was 5 O) 2.41 0.69 0.67", "Zn 27 (4 O) 2.46 0.05 0.27", "O 127 (InZn3) 2.56 0.21 0.28", "O 142 (InZn3, was In2Zn2) 2.67 -0.37 -0.48", "O 77 (In2Zn, was In2Zn2) 2.70 -0.19 -0.29", "O 92 (In2Zn2) 2.74 0.25 0.08", "O 128 (InZn3) 2.79 -0.50 0.01", "O 84 (InZn3, was InZn2) 2.84 -0.39 -0.03", "O 153 (InZn3) 2.95 0.01 0.14", "O 136 (InZn3) 2.99 0.41 0.13", "O 145 (InZn3) 3.12 -0.10 0.03", "O 96 (In2Zn2) 3.26 0.47 0.18", "O 82 (InZn3) 3.37 0.39 -0.02", "O 115 (InZn3) 3.40 0.49 0.32", "O 101 (In2Zn2) 3.42 0.02 -0.36", "O 116 (In2Zn2) 3.43 0.49 0.40", "Zn 41 (4 O, was 5 O) 3.58 0.03 0.14", "Zn 25 (5 O) 3.66 -0.12 0.04", "Zn 67 (4 O) 3.68 0.08 0.00", "In 8 (5 O) 3.71 0.30 0.09", "Zn 32 (4 O, was 3 O) 3.73 0.64 -0.04", "Zn 43 (5 O, was 4 O) 3.86 -0.31 -0.41", "O 151 (In2Zn2, was In2Zn) 3.90 -0.20 0.28", "Zn 70 (4 O) 3.92 0.55 0.43", "Zn 42 (4 O) 3.94 -0.09 0.11"]}, "initial-state_shifts_in_r²SCAN_of_the_cell's_83_O": {"mean_change_from_the_perfect_film_of_the_16_within_4_Å_eV": 0.08, "greatest_eV": {"here": 0.6, "at_the_same_sites_in_the_perfect_film": 0.56}, "number_over_+0.8_eV": {"here": 0, "at_the_same_sites_in_the_perfect_film": 0}}, "mean_seconds_for_one_hole_on_16_vCPUs,_with_the_last_two_starting_from_r²SCAN's_orbitals": {"the start in PBEsol": 190, "r²SCAN": 363, "LAK": 345, "HSE06": 1642}, "run_times": ["r²SCAN ground state, with core levels and field gradients, in VASP, 2 runs (156 to 157 atoms): 579 to 675 s each on 16 vCPUs (AMD EPYC, Intel Xeon).", "single points with a core hole in r²SCAN, then LAK, then HSE06, in VASP, 3 runs (157 atoms): 1,831 to 2,974 s each on 16 vCPUs (AMD EPYC, Intel Xeon).", "LAK ground state, with core levels and field gradients, in VASP (157 atoms): 759 s on 16 vCPUs (Intel Xeon).", "HSE06 ground state, with core levels and field gradients, in VASP (157 atoms): 1,923 s on 16 vCPUs (Intel Xeon)."]}